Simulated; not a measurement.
{"material": "amorphous SiO₂/largely crystalline HfO₂ with an oxide layer of 50% Al and 50% W", "family": "dipole layers between amorphous silica and largely crystalline hafnia", "design": {"dopant": "Al", "codopant": "W", "share": 50}, "added_cations_1e14_per_cm2": {"Al": 3.63, "W": 3.63}, "method": "Learned potentials made this structure. NEP89 quenched the two films, and PET-MAD relaxed them, and then, with every mass set to 25 u, melted the middle of the stack at 5000 K, held it at 3200 K for 4.5 ps, cooled it to 1400 K in 9 ps and then to 100 K, and relaxed it. r²SCAN at 500 eV (PAW, Γ point, dipole correction) then relaxed it for up to 12 steps, towards 0.12 eV/Å. Atoms tagged 0 stayed where the potentials put them, and those tagged 2 moved as one body. The undoped stacks' and crystalline oxides' values were calculated beforehand in the DFT code, with the same PAW files. A threshold shift is the vacuum step of a blank, which is the same stack with a layer of HfO₂, less this stack's.", "check_against_measurements": "This method missed its check: for six elements, differences between mean shifts were 0.32 V off, where 0.25 was allowed and predicting no change gives 0.44. That supports a large change's direction, and not its size. The other quantities are unchecked. Measured with Al alone, in other stacks: +40 mV for each 10¹⁴/cm² (Suarez-Segovia et al., IEEE Electron Device Letters), and +0.12 V for 0.56 nm of its oxide (Zheng et al., IEEE Transactions on Electron Devices, 2022). No measured shift was compared for W.", "limits": "There is no silicon channel, gate metal or fixed charge, and the layer was put at the interface by hand. The potentials have no explicit long-range electrostatics. PET-MAD's energies favour large dipoles more than r²SCAN's do, so it probably exaggerates differences between layers. The slab's free faces can set its gap. The melt's height is fixed by an assumed volume for each oxide, which the added thickness mostly repeats.", "note": "This is one small glass. Its step scatters from glass to glass by 0.6 to 1.2 V, depending on the layer, so only the mean of many is a prediction. A state's shares are as the DFT code divides it among the atoms, and another division would give other shares.", "zero_of_the_shifts": "The blank only adds HfO₂ to HfO₂, which should shift nothing, yet its vacuum step lies 0.26 ± 0.05 V from that of the stack with no layer, for an unknown cause. So the zero of these shifts is unsure by about that much, and those from the blank were mostly more negative than the measured ones.", "threshold_shift_of_all_cells_V": {"mean": 0.095, "standard_error": 0.073, "cells": 124, "mean_from_the_stack_with_no_layer": 0.362}, "r2SCAN": {"vacuum_step_hafnia_less_silica_eV": -0.847, "slab_gap_eV": 2.446, "highest_filled_state_shares": {"Si": 0.0, "O": 0.95, "Hf": 0.05, "W": 0.0, "Al": 0.0}, "lowest_empty_state_shares": {"Si": 0.01, "O": 0.39, "Hf": 0.02, "W": 0.58, "Al": 0.01}, "threshold_shift_V": -0.42, "largest_force_left_eV_per_angstrom": 0.11, "dopants": {"Al": {"effective_coordination_number": 3.94, "oxygen_bond_angstrom": 1.783, "share_of_its_oxygens_on_Si": 0.4, "share_of_its_oxygens_on_Hf": 0.27}, "W": {"effective_coordination_number": 4.76, "oxygen_bond_angstrom": 1.841, "share_of_its_oxygens_on_Si": 0.16, "share_of_its_oxygens_on_Hf": 0.47}}, "Si_O_Si_bridges": 43, "oxygens_on_one_Si": 10, "O_O_bonds": 0}, "structure_from_the_learned_potentials": {"cell_angstrom": [10.5, 10.5, 30.0], "elements": "Si O Si O O O O O O Si O O Si O O O Si O O O Si O O O Si O O O O O Si O Si Si Si Si Si Si O O O O O Si Si O O O Si O O Si O Si Si O O Si O Si O O O O Si O O O O O Si O O O O Hf O O O O Hf O O Hf O Hf Hf O O O O O Hf O Hf O Hf O Hf Hf Hf O Hf O Hf O Hf O Hf O O Hf O O Hf O Hf O O O O O O Hf Hf Hf Hf O O O O Hf O O O O O O O O O Hf O O W Al O O O O O O O O O Al O O Al O O W O O O W O Al O W", "tags": "11010110011110111000000011111010111100011100100100101001100110111001000112222112122212121111211211121212221122211211221112111221122222221111221211111111111111111111111111", "positions_angstrom": [[8.274, 2.959, 11.82], [7.739, 2.279, 13.238], [9.562, 9.841, 6.701], [10.103, 8.284, 12.071], [8.583, 8.67, 6.093], [9.871, 3.043, 11.866], [1.738, 2.214, 12.634], [3.155, 3.699, 8.256], [9.185, 4.072, 5.996], [2.041, 5.942, 11.134], [3.792, 1.266, 14.094], [1.625, 9.254, 10.327], [7.897, 8.547, 9.786], [2.905, 9.26, 7.989], [3.881, 7.734, 9.886], [5.7, 3.566, 9.973], [3.109, 9.156, 9.588], [1.441, 1.63, 7.692], [7.373, 2.01, 6.176], [2.531, 6.176, 7.706], [7.741, 3.559, 6.627], [5.068, 5.57, 7.986], [2.299, 7.861, 5.766], [6.284, 1.317, 8.447], [2.208, 1.819, 14.133], [1.307, 2.869, 10.021], [9.531, 8.819, 9.641], [5.066, 3.535, 12.54], [5.624, 0.681, 12.188], [8.574, 0.166, 7.718], [5.489, 9.96, 11.17], [7.752, 3.458, 8.283], [4.415, 7.234, 11.371], [6.838, 2.595, 9.319], [5.835, 4.379, 11.405], [7.518, 2.856, 14.756], [7.122, 0.737, 7.191], [2.515, 6.272, 6.089], [0.587, 4.054, 7.712], [1.124, 8.178, 14.397], [2.027, 2.987, 15.215], [3.12, 5.308, 10.092], [2.121, 0.061, 5.788], [1.067, 1.28, 6.123], [8.605, 7.689, 12.404], [4.037, 5.784, 5.612], [10.129, 0.573, 5.789], [0.885, 6.806, 10.383], [3.575, 5.255, 8.54], [0.416, 9.106, 7.213], [7.453, 4.357, 11.726], [7.108, 8.424, 6.792], [8.518, 6.403, 13.336], [5.492, 5.781, 6.426], [1.964, 9.177, 6.663], [6.874, 9.715, 10.301], [5.398, 5.94, 11.354], [1.657, 3.068, 8.428], [7.347, 8.009, 8.352], [0.96, 3.189, 11.574], [7.87, 7.428, 10.974], [6.373, 9.893, 6.633], [3.009, 6.821, 12.132], [1.365, 4.716, 11.929], [0.295, 8.326, 10.578], [0.985, 2.749, 5.414], [1.237, 5.369, 5.54], [7.801, 2.084, 10.539], [6.233, 7.219, 6.16], [6.572, 4.59, 6.1], [0.334, 4.105, 6.111], [5.173, 8.536, 11.955], [9.515, 6.976, 18.673], [2.335, 8.209, 22.766], [0.572, 3.275, 24.581], [4.084, 7.095, 23.052], [5.829, 5.688, 22.567], [0.49, 1.665, 20.833], [6.079, 4.267, 20.406], [7.588, 0.468, 24.518], [7.192, 3.187, 19.32], [4.08, 3.279, 24.579], [0.578, 0.466, 24.523], [4.077, 1.844, 23.054], [2.374, 3.999, 20.382], [0.584, 7.092, 23.059], [9.325, 5.902, 20.411], [7.575, 3.278, 24.577], [1.34, 5.371, 18.431], [7.626, 6.904, 20.842], [0.326, 0.596, 16.897], [3.746, 8.757, 14.567], [9.326, 4.428, 24.154], [6.261, 3.875, 17.611], [5.752, 6.15, 20.284], [2.322, 0.432, 22.569], [9.316, 0.574, 20.454], [9.978, 9.654, 19.263], [4.798, 2.419, 17.145], [2.325, 4.427, 24.154], [5.794, 0.372, 20.38], [5.827, 2.96, 22.759], [0.909, 7.215, 17.745], [4.076, 5.719, 24.52], [0.573, 1.842, 23.052], [4.09, 8.527, 24.581], [8.462, 8.718, 18.492], [0.624, 6.637, 20.914], [5.828, 4.429, 24.148], [7.583, 8.528, 24.579], [5.834, 8.212, 22.757], [3.301, 9.516, 18.27], [10.078, 8.486, 16.692], [9.326, 5.688, 22.573], [2.434, 5.907, 20.249], [8.861, 4.224, 19.611], [9.336, 9.68, 24.15], [9.337, 8.21, 22.765], [4.067, 6.906, 20.997], [9.401, 10.065, 14.769], [2.027, 8.869, 16.641], [0.588, 8.524, 24.586], [6.508, 6.651, 18.291], [2.102, 4.246, 16.845], [2.415, 2.07, 20.09], [7.579, 1.844, 23.048], [5.836, 9.677, 24.149], [7.559, 9.784, 19.971], [4.84, 9.431, 19.49], [5.831, 0.435, 22.567], [7.574, 5.72, 24.526], [7.583, 7.095, 23.053], [4.08, 0.468, 24.522], [2.325, 2.956, 22.769], [9.332, 0.434, 22.562], [2.32, 5.684, 22.571], [3.019, 2.753, 18.071], [4.163, 1.593, 20.917], [2.3, 7.822, 18.982], [4.08, 4.37, 16.461], [0.578, 5.717, 24.531], [2.335, 9.677, 24.154], [7.552, 1.716, 20.872], [9.326, 2.962, 22.76], [5.246, 5.825, 17.179], [7.638, 5.944, 14.742], [7.832, 9.809, 16.917], [6.129, 10.153, 14.852], [0.096, 3.395, 17.072], [7.721, 7.589, 15.562], [1.461, 0.43, 14.611], [8.427, 1.889, 15.765], [4.183, 7.216, 16.71], [5.834, 1.614, 18.723], [5.952, 2.444, 15.025], [4.347, 10.257, 15.061], [4.26, 5.591, 18.843], [8.118, 4.295, 14.989], [2.838, 7.634, 15.471], [8.878, 1.718, 18.647], [7.813, 8.857, 13.262], [9.699, 1.896, 17.061], [6.076, 5.786, 15.553], [1.838, 6.229, 16.089], [2.261, 0.349, 19.046], [0.562, 9.471, 15.405], [4.17, 10.234, 10.196], [5.28, 1.985, 13.284], [4.191, 0.38, 16.726], [7.686, 9.308, 15.094]]}, "structure_after_r2SCAN": {"cell_angstrom": [10.5, 10.5, 30.0], "elements": "Si O Si O O O O O O Si O O Si O O O Si O O O Si O O O Si O O O O O Si O Si Si Si Si Si Si O O O O O Si Si O O O Si O O Si O Si Si O O Si O Si O O O O Si O O O O O Si O O O O Hf O O O O Hf O O Hf O Hf Hf O O O O O Hf O Hf O Hf O Hf Hf Hf O Hf O Hf O Hf O Hf O O Hf O O Hf O Hf O O O O O O Hf Hf Hf Hf O O O O Hf O O O O O O O O O Hf O O W Al O O O O O O O O O Al O O Al O O W O O O W O Al O W", "tags": "11010110011110111000000011111010111100011100100100101001100110111001000112222112122212121111211211121212221122211211221112111221122222221111221211111111111111111111111111", "positions_angstrom": [[8.334, 2.988, 11.756], [7.729, 2.323, 13.151], [9.562, 9.841, 6.701], [10.175, 8.334, 12.017], [8.583, 8.67, 6.093], [9.926, 3.048, 11.881], [1.847, 2.208, 12.53], [3.155, 3.699, 8.256], [9.185, 4.072, 5.996], [2.096, 5.958, 11.14], [3.955, 1.272, 13.977], [1.688, 9.285, 10.32], [7.966, 8.54, 9.753], [2.905, 9.26, 7.989], [3.909, 7.738, 9.864], [5.72, 3.556, 9.968], [3.161, 9.17, 9.573], [1.441, 1.63, 7.692], [7.373, 2.01, 6.176], [2.531, 6.176, 7.706], [7.741, 3.559, 6.627], [5.068, 5.57, 7.986], [2.299, 7.861, 5.766], [6.284, 1.317, 8.447], [2.367, 1.786, 14.003], [1.304, 2.892, 10.006], [9.596, 8.808, 9.585], [5.175, 3.578, 12.533], [5.731, 0.7, 12.1], [8.574, 0.166, 7.718], [5.576, 9.967, 11.108], [7.752, 3.458, 8.283], [4.474, 7.25, 11.338], [6.851, 2.589, 9.311], [5.905, 4.409, 11.369], [7.633, 2.885, 14.696], [7.122, 0.737, 7.191], [2.515, 6.272, 6.089], [0.587, 4.054, 7.712], [1.279, 8.133, 14.22], [2.169, 2.939, 15.088], [3.157, 5.31, 10.095], [2.121, 0.061, 5.788], [1.067, 1.28, 6.123], [8.704, 7.686, 12.338], [4.037, 5.784, 5.612], [10.129, 0.573, 5.789], [0.958, 6.826, 10.369], [3.575, 5.255, 8.54], [0.416, 9.106, 7.213], [7.536, 4.397, 11.635], [7.108, 8.424, 6.792], [8.687, 6.402, 13.272], [5.492, 5.781, 6.426], [1.964, 9.177, 6.663], [6.972, 9.723, 10.268], [5.46, 5.962, 11.298], [1.657, 3.068, 8.428], [7.347, 8.009, 8.352], [1.009, 3.21, 11.561], [7.958, 7.407, 10.922], [6.373, 9.893, 6.633], [3.085, 6.825, 12.125], [1.404, 4.737, 11.929], [0.365, 8.348, 10.534], [0.985, 2.749, 5.414], [1.237, 5.369, 5.54], [7.861, 2.092, 10.496], [6.233, 7.219, 6.16], [6.572, 4.59, 6.1], [0.334, 4.105, 6.111], [5.255, 8.548, 11.89], [9.711, 6.962, 18.503], [2.548, 8.204, 22.564], [0.785, 3.271, 24.38], [4.297, 7.09, 22.851], [6.042, 5.684, 22.366], [0.688, 1.668, 20.639], [6.26, 4.234, 20.204], [7.801, 0.464, 24.316], [7.386, 3.178, 19.125], [4.293, 3.275, 24.378], [0.791, 0.462, 24.322], [4.291, 1.84, 22.853], [2.605, 3.977, 20.185], [0.797, 7.088, 22.858], [9.534, 5.873, 20.218], [7.789, 3.273, 24.376], [1.506, 5.341, 18.266], [7.838, 6.888, 20.638], [0.53, 0.552, 16.71], [3.931, 8.74, 14.418], [9.539, 4.423, 23.953], [6.431, 3.873, 17.432], [5.965, 6.122, 20.112], [2.535, 0.427, 22.368], [9.523, 0.567, 20.268], [10.197, 9.642, 19.084], [4.961, 2.394, 16.994], [2.539, 4.422, 23.953], [5.999, 0.357, 20.185], [6.041, 2.955, 22.558], [1.097, 7.186, 17.577], [4.289, 5.714, 24.319], [0.787, 1.837, 22.851], [4.303, 8.523, 24.38], [8.678, 8.71, 18.338], [0.824, 6.621, 20.72], [6.042, 4.424, 23.947], [7.796, 8.523, 24.377], [6.047, 8.207, 22.556], [3.508, 9.468, 18.101], [10.255, 8.441, 16.514], [9.54, 5.683, 22.372], [2.64, 5.888, 20.08], [9.052, 4.21, 19.393], [9.55, 9.676, 23.949], [9.55, 8.205, 22.564], [4.282, 6.897, 20.799], [9.573, 10.021, 14.588], [2.208, 8.838, 16.462], [0.802, 8.52, 24.385], [6.705, 6.601, 18.098], [2.271, 4.224, 16.693], [2.617, 2.042, 19.92], [7.792, 1.839, 22.847], [6.05, 9.672, 23.948], [7.779, 9.783, 19.804], [5.076, 9.402, 19.284], [6.044, 0.43, 22.366], [7.788, 5.716, 24.325], [7.797, 7.09, 22.852], [4.294, 0.464, 24.321], [2.538, 2.951, 22.568], [9.545, 0.43, 22.361], [2.533, 5.679, 22.37], [3.179, 2.721, 17.906], [4.382, 1.581, 20.721], [2.491, 7.788, 18.808], [4.237, 4.353, 16.303], [0.791, 5.712, 24.33], [2.548, 9.673, 23.953], [7.756, 1.72, 20.672], [9.539, 2.958, 22.559], [5.422, 5.792, 17.016], [7.785, 5.959, 14.665], [8.063, 9.862, 16.787], [6.294, 10.198, 14.76], [0.259, 3.342, 16.896], [7.841, 7.609, 15.484], [1.635, 0.376, 14.419], [8.588, 1.864, 15.584], [4.365, 7.215, 16.583], [6.046, 1.59, 18.525], [6.076, 2.453, 14.979], [4.504, 10.247, 14.912], [4.451, 5.562, 18.668], [8.268, 4.308, 14.925], [3.042, 7.602, 15.324], [9.086, 1.694, 18.461], [7.883, 8.841, 13.172], [9.881, 1.839, 16.867], [6.18, 5.777, 15.342], [2.028, 6.204, 15.921], [2.49, 0.307, 18.887], [0.734, 9.427, 15.228], [4.251, 10.236, 10.141], [5.458, 2.008, 13.208], [4.344, 0.355, 16.576], [7.838, 9.326, 14.994]]}, "run_times": ["melt and quench of 2 cells with the learned potential PET-MAD, 64 runs (170 atoms): 2,884 to 5,459 s each on 4 vCPUs (AMD EPYC).", "r²SCAN relaxation, 127 runs (170 atoms): 126 to 1,342 s each on 16 vCPUs (AMD EPYC, Intel Xeon).", "HSE06 single point, 4 runs (170 atoms): 478 to 1,537 s each on 16 vCPUs (AMD EPYC, Intel Xeon)."]}